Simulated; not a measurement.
{"formula": "Ba2InGaS5", "space_group": "Cmc2_1", "property": "spin–orbit splittings at the band edges", "method": {"name": "r²SCAN with spin–orbit coupling", "program": "dft", "known_error": "In our tests on 11 semiconductors with no atom heavier than tellurium, r²SCAN's split-off energies were typically 5% under the measured ones (in Carrier and Wei, arXiv:cond-mat/0403409), while its gaps are usually too narrow, and its spin splittings have had only one test against measurement (Sakano et al., arXiv:1205.3005)."}, "notes": ["The bands, and so the gap, were made self-consistent with spin–orbit coupling, with no atom moved.", "Coordinates of k are in the reciprocal axes of the conventional cell.", "The remaining notes are on the crystal's structure and ground state.", "The gap in r²SCAN+rVV10 is typically 20 to 30% too narrow, by our tests."], "caution": "Some of these results are doubtful; see the notes after them.", "structure": {"cell": {"a": 3.963, "b": 18.193, "c": 12.611}, "sites": [["Ba", "4a", 0, 0.1166, 0], ["Ba", "4a", 0, 0.1289, 0.3721], ["In", "4a", 0, 0.215, 0.659], ["Ga", "4a", 0, 0.4383, 0.2477], ["S", "4a", 0, 0.052, 0.6467], ["S", "4a", 0, 0.2899, 0.0249], ["S", "4a", 0, 0.3157, 0.3016], ["S", "4a", 0, 0.3512, 0.6839], ["S", "4a", 0, 0.4989, 0.4009]], "relaxed_in": "r²SCAN+rVV10", "starting_structure": "a calculated one from the Alexandria database"}, "values": {"r²SCAN_gap_without_the_coupling_eV": 2.04, "r²SCAN_gap_with_the_coupling_eV": 2.02, "valence_top_at": "Γ", "conduction_bottom_at": "zone-boundary point k = (0, 1, 0)", "valence_spin_splitting_meV": 0, "valence_spin_splitting_coefficient_α_eV_Å": "under 0.05", "conduction_spin_splitting_meV": 0, "conduction_spin_splitting_coefficient_α_eV_Å": "under 0.05"}, "ground_state": {"method": "r²SCAN+rVV10", "program": "dft", "energy_above_hull_meV_per_atom": 29, "magnetic_order": "none"}, "notes_on_the_results": {"notes": ["Without the coupling, the valence edge at Γ has three levels within 157 meV. With it, the second pair of levels there lies 130 meV lower than the first, and the third 218 meV lower. The closest fit to one threefold level has a split-off energy of 111 meV. That doesn't count as a value, since without the coupling another level lies only 134 meV beyond them, and may be among those pairs.", "Without the coupling, the conduction edge isn't a threefold level that lies clear of the other bands, so it gets no split-off energy.", "Spins at the valence edge: the band's two branches lie within 1 meV of each other. Near Γ they have no splitting that is linear in k, or one with a coefficient under 0.05 eV Å. The fit gives about 0.043, which is too small to be resolved here.", "Spins at the conduction edge: the band's two branches lie within 1 meV of each other. Near the zone-boundary point k = (0, 1, 0) they have no splitting that is linear in k, or one with a coefficient under 0.05 eV Å. The fit gives about 0.021, which is too small to be resolved here."]}, "run_times": {"this_property": ["r²SCAN single point, 2 runs (18 atoms): 15 s (20 k-points) and 39 s (80 k-points) on 4 vCPUs (AMD EPYC).", "r²SCAN single point with band energies (18 atoms, 20 k-points, bands at 48 k-points): 24 s on 16 vCPUs (AMD EPYC).", "r²SCAN single point with band energies (18 atoms, 20 k-points, bands at 8 k-points): 23 s on 4 vCPUs (AMD EPYC).", "r²SCAN+SOC single point with band energies (18 atoms, 20 k-points, with a search for the band edges over many further k-points): 94 s on 16 vCPUs (AMD EPYC).", "Together these used 37 vCPU-minutes."]}}